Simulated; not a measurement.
{"formula": "NbVS2", "space_group": "Pnma", "property": "a calculation that gave no result", "of": {"calculation": "magnetocrystalline anisotropy", "settings": {"functional": "r2SCAN", "self-consistent": false}}, "method": {"name": "magnetocrystalline anisotropy, for the crystal as relaxed in r²SCAN", "program": "dft"}, "notes": ["The remaining notes are on the crystal's structure and ground state.", "Without a U, r²SCAN can turn an insulating sulfide or selenide with moments into a metal, as r²SCAN did GaV₄S₈ in our tests, though most such metals had no gap in HSE06 either.", "r²SCAN can give a metal moments that are too large, or that the real one lacks, and can choose the wrong order."], "structure": {"cell": {"a": 5.674, "b": 3.249, "c": 13.756}, "sites": [["Nb", "4c", 0.0959, 0.25, 0.1905], ["V", "4c", 0.0664, 0.25, 0.4119], ["S", "4c", 0.2445, 0.25, 0.5653], ["S", "4c", 0.2408, 0.25, 0.8136]], "relaxed_in": "r²SCAN", "starting_structure": "a calculated one from the Alexandria database"}, "ground_state": {"method": "r²SCAN", "program": "dft", "energy_above_hull_meV_per_atom": 153, "magnetic_order": "antiferromagnetic"}, "notes_on_the_results": {"notes": ["The anisotropy is not settled, since the spins' response to spin–orbit coupling comes out unstable. An unstable response may be the method's fault, or the calculated collinear order may be no minimum."]}, "run_times": {"this_calculation": ["r²SCAN single point with force-theorem magnetic anisotropy, stopped by an error, 3 runs (16 atoms, 216 k-points, spin-polarised): 81 s to 2.6 min each on 16 vCPUs (AMD EPYC), summing to 6.2 min."]}}